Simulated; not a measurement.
{"material": "amorphous Si₃N₄", "defect": "Ag in place of Si", "method": "These results are calculated by density functional theory, in the hybrid HSE06 unless a key names another functional. The film is modelled by 6 periodic cells, with no surface, which were chosen from 32 for a low energy, a wide gap and few dangling bonds. First learned NEP potentials quenched them from the melt at about 20 K/ps and a chosen density, with springs against gas molecules, and the learned PET-MAD-S 1.6 annealed those. r²SCAN then aged each by keeping whichever of over 100 local disturbances lowered it, and r²SCAN+rVV10 relaxed it to zero stress. Plain r²SCAN then relaxed its atoms once more. Each site is a random Si atom of a cell. The film only relaxes about the defect, and isn't melted or annealed with it, so an impurity that was there during growth may be bonded otherwise. Our plane-wave PAW DFT code relaxed each charge at fixed volume and spin, first in r²SCAN (500 eV) from distorted starts and from the neighbouring charges' structures, and then in HSE06 (450 eV) from the best of those, at Γ. Spin–orbit coupling and zero-point motion are left out. Charged cells have Kumagai and Oba's correction, and vertical levels that of Gake et al., both in our own code, with the film's dielectric constants from perturbation theory in r²SCAN, at Γ in one to three of its cells.", "known_error": "In our tests, mostly on vacancies, H and main-group guests in oxides and nitrides, a site's thermodynamic level in HSE06 moved by 0.05 eV in VASP at the same structures (root mean square), by 0.2 in a cell four times as large, and by 0.2 with 60% more starts, which moved a mean of six sites by 0.1. Most hardly moved, and a few by 1 eV or more. Those starts moved HSE06's vertical levels by 0.4 eV, and formation energies in both HSE06 and r²SCAN by 0.2, apart from two sites in Si₃N₄. Where we compared them, HSE06's gaps of such cells lay from about 1.5 eV under measured ones (SiO₂ and AlN) to about 1 over (Nb₂O₅), so whether a level near an edge is in a real film's gap isn't settled.", "check_against_measurements": "We found no measured level of an identified defect in an amorphous nitride. In HSE06, eleven vertical levels in amorphous oxides were 0.9 eV from measured absorption, photoemission and detrapping energies (root mean square), which misses our bar of 0.6, though an absorption also has the attraction that these leave out. The error in a change was 1.2 eV, against 2.1 for predicting none. HSE06's thermodynamic levels in two silicate glasses failed against redox potentials in melts: under 80% of pairs were in order, and changes were worse than predicting none. A melt compensates each charge and these cells don't, and the errors follow the defect's charge, by about 1 eV for each unit.", "warnings": [], "definitions": "A level is the Fermi level at which two relaxed charges are equal in energy, whatever barrier lies between them. A vertical level keeps the atoms of its first charge, and has no attraction between electron and hole. Each method's edges are its own highest filled and lowest empty levels of the same cell with nothing added. They can be tail states, and they and the film's own traps can lie on the miscoordinated atoms that a fast quench leaves. U is the level at which a charge gains an electron less that at which it loses one. It is given only at sites where every carrier is on or beside the defect, and the spin on the Ag changes in both steps with no bond between anions made or broken, so its mean needn't be the difference of the mean levels. A carrier counts as spread if under about half of it lies in a sphere of 15 atoms' volume. So small a cell can't hold a shallow, hydrogen-like state. A state with no unpaired electron is spin-restricted. Each method has its own state of each charge, which is the lowest that it found, except that one with a spread carrier has to be 0.7 eV lower to count, and one with a carrier trapped elsewhere 0.5 eV. Charges that weren't tried can be lower, as the film itself can trap further carriers. A bond is any contact within 0.45 Å of the covalent radii's sum that no third atom bridges at over 80°. Formation energies have the Fermi level at the method's own valence edge, and exchange atoms with fcc Ag and Si. They leave out what the glass itself gained, where undoing the defect shows a gain. If the Ag held all the change, its formal valence would be the charge plus 4. An atom's spin or share is that in its Voronoi cell.", "charges_tried": ["0", "−1", "−2", "−3"], "site": "6 of 6", "place_angstrom": [9.62, 10.22, 3.07], "bonds_of_the_Si_that_was_there_in_r2scan": "N at 1.67, N at 1.71, N at 1.73, N at 1.79 Å", "the_host_cells_atoms_by_number_of_bonds_in_r2scan": {"N": {"2": 1, "3": 60, "4": 3}, "Si": {"4": 46, "5": 2}}, "structure_before_relaxing_made_from_the_r2scan_host": {"lattice_angstrom": [[10.866, -0.088, 0.295], [-0.088, 10.494, 0.04], [0.295, 0.04, 10.724]], "positions_angstrom": {"N1": [0.56, 8.47, 8.02], "N2": [6.77, 1.31, 4.65], "N3": [5.46, 4.02, 6.15], "N4": [11.08, 0.32, 6.67], "N5": [6.6, 5.44, 7.87], "N6": [0.58, 2.93, 6.94], "N7": [1.44, 10.17, 0.39], "N8": [7.88, 6.0, 10.3], "N9": [8.5, 2.17, 2.71], "N10": [9.16, 0.1, 4.57], "N11": [7.4, 5.54, 5.11], "N12": [8.8, 4.0, 6.97], "N13": [10.14, 1.67, 0.5], "N14": [2.56, 9.46, 6.2], "N15": [0.53, 8.18, 5.36], "N16": [10.78, 8.97, 2.85], "N17": [2.85, 3.93, 5.92], "N18": [7.27, 5.29, 2.46], "N19": [3.77, 9.6, 8.88], "N20": [6.74, 8.08, 8.52], "N21": [9.9, 2.83, 4.82], "N22": [2.49, 5.02, 10.79], "N23": [3.82, 8.86, 0.98], "N24": [2.73, 0.16, 2.77], "N25": [8.17, 10.1, 2.03], "N26": [4.64, 6.51, 2.17], "N27": [5.17, 9.72, 3.69], "N28": [9.37, 2.07, 8.68], "N29": [5.74, 4.02, 1.01], "N30": [5.74, 1.39, 2.04], "N31": [5.2, 10.49, 7.02], "N32": [3.22, 2.82, 1.86], "N33": [2.08, 2.42, 10.16], "N34": [2.97, 1.57, 7.5], "N35": [4.16, 4.04, 8.75], "N36": [0.48, 3.46, 2.01], "N37": [10.99, 0.88, 2.86], "N38": [0.36, 0.39, 8.91], "N39": [8.87, 3.8, 0.54], "N40": [10.94, 6.4, 10.22], "N41": [3.0, 8.14, 3.52], "N42": [2.31, 6.0, 8.01], "N43": [2.71, 6.46, 5.18], "N44": [4.73, 4.79, 3.91], "N45": [5.19, 7.09, 4.96], "N46": [8.89, 6.88, 6.83], "N47": [2.33, 7.55, 10.11], "N48": [9.02, 7.32, 1.6], "N49": [9.65, 6.61, 4.09], "N50": [7.03, 9.1, 5.88], "N51": [7.68, 1.71, 10.8], "N52": [6.64, 2.66, 8.36], "N53": [9.05, 9.47, 7.54], "N54": [0.88, 6.53, 1.98], "N55": [0.31, 5.39, 5.89], "N56": [9.08, 8.6, 9.98], "N57": [6.46, 8.27, 0.68], "N58": [6.57, 10.36, 9.38], "N59": [4.82, 1.87, 10.21], "N60": [4.96, 6.52, 9.99], "N61": [7.26, 7.85, 3.43], "N62": [4.25, 1.96, 4.33], "N63": [1.7, 2.18, 4.42], "N64": [8.2, 1.24, 6.52], "Si65": [0.89, 9.34, 6.56], "Si66": [2.95, 9.13, 10.43], "Si67": [10.32, 6.74, 5.67], "Si68": [1.88, 3.47, 0.88], "Si69": [6.73, 0.32, 6.06], "Si70": [2.07, 5.41, 6.33], "Si71": [3.76, 9.37, 2.68], "Si72": [5.75, 5.49, 5.22], "Si73": [10.85, 1.45, 8.01], "Si74": [4.27, 3.53, 5.05], "Si75": [6.41, 1.53, 9.67], "Si76": [9.79, 2.87, 1.7], "Si77": [5.62, 3.99, 7.84], "Si78": [1.17, 6.35, 0.41], "Si79": [3.48, 2.45, 9.13], "Si80": [1.11, 10.22, 2.11], "Si81": [3.46, 5.54, 9.41], "Si82": [9.39, 6.96, 10.65], "Si83": [1.24, 7.14, 8.8], "Si84": [5.44, 9.52, 8.44], "Si85": [6.53, 6.42, 9.26], "Si86": [8.01, 6.3, 3.68], "Si87": [8.48, 1.75, 4.43], "Si88": [5.54, 5.07, 2.37], "Si89": [2.92, 1.78, 3.28], "Si90": [7.44, 4.7, 0.83], "Si91": [7.69, 8.43, 1.91], "Si92": [6.12, 8.46, 4.52], "Si93": [4.84, 7.47, 0.77], "Si94": [11.19, 2.34, 3.77], "Si95": [7.95, 5.44, 6.74], "Si96": [9.18, 2.37, 10.31], "Si97": [10.43, 7.3, 2.68], "Si98": [4.79, 2.54, 1.08], "Si99": [10.35, 3.78, 6.24], "Si100": [3.87, 6.66, 3.83], "Si101": [8.17, 2.56, 7.61], "Si102": [7.41, 8.99, 9.97], "Si103": [7.93, 8.29, 7.11], "Si104": [7.45, 1.14, 1.7], "Si105": [10.16, 9.35, 8.9], "Si106": [2.25, 8.09, 5.03], "Si107": [3.48, 10.44, 7.3], "Si108": [5.49, 0.96, 3.66], "Si109": [2.04, 2.47, 6.17], "Si110": [0.99, 1.05, 10.33], "Si111": [9.46, 0.06, 6.2], "Ag112": [9.62, 10.22, 3.07]}}, "gap_in_hse06_ev": 3.91, "gap_in_r2scan_ev": 3.02, "levels": [{"charges": "0/−1", "above_valence_edge_in_hse06_ev": 0.9, "below_conduction_edge_in_hse06_ev": 3.02, "above_valence_edge_in_r2scan_ev": 0.45, "notes_on_hse06": ["Here a carrier lies mainly on the film's atoms beyond the defect's first neighbours at charge 0 and −1, in a trap that the film has anyway or that the defect made."]}, {"charges": "−1/−2", "above_valence_edge_in_hse06_ev": 1.29, "below_conduction_edge_in_hse06_ev": 2.62, "above_valence_edge_in_r2scan_ev": 0.41, "notes_on_hse06": ["Here a carrier lies mainly on the film's atoms beyond the defect's first neighbours at charge −1 and −2, in a trap that the film has anyway or that the defect made."]}, {"charges": "−2/−3", "above_valence_edge_in_hse06_ev": 2.3, "below_conduction_edge_in_hse06_ev": 1.61, "above_valence_edge_in_r2scan_ev": 1.82, "notes_on_hse06": ["Here a carrier lies mainly on the film's atoms beyond the defect's first neighbours at charge −2, in a trap that the film has anyway or that the defect made."]}], "states_in_hse06": [{"charge": "0", "unpaired_electrons": 1, "carriers": "some trapped elsewhere in the film", "lowest_of_the_charges_tried_at_fermi_levels": "below 0.90 eV", "formation_energy_in_r2scan_ev": 7.22, "bonds_of_the_added_Ag": "N at 2.03, N at 2.19, N at 2.36, N at 2.40 Å", "new_bonds_between_anions": ["N36–N37 at 1.51 Å"], "atoms_with_most_spin": [{"atom": "N16", "spin": 0.39, "from_the_added_atom_angstrom": 2.2, "bonds": "Si at 1.68, Si at 1.74, Ag at 2.19 Å"}, {"atom": "Ag112", "spin": 0.23}], "trapped_pairs": [{"what": "two holes, in a new bond", "mainly_on": [{"atom": "N36", "from_the_added_atom_angstrom": 5.2, "bonds": "N at 1.51, Si at 1.73, Si at 1.80 Å"}, {"atom": "N37", "from_the_added_atom_angstrom": 4.1, "bonds": "N at 1.51, Si at 1.80, Si at 1.95, Si at 2.01 Å"}]}], "other_minima": [{"uncorrected_energy_over_this_in_hse06_ev": 0.13, "unpaired_electrons": 1}, {"uncorrected_energy_over_this_in_hse06_ev": 0.64, "unpaired_electrons": 1}, {"uncorrected_energy_over_this_in_hse06_ev": 0.73, "unpaired_electrons": 1}, {"uncorrected_energy_over_this_in_hse06_ev": 0.86, "unpaired_electrons": 3}], "unpaired_electrons_tried_in_either_method": [1, 3], "starts": {"HSE06": 8, "r²SCAN": 27}, "largest_force_ev_per_angstrom": 0.018, "relaxed_positions_of_atoms_that_moved_over_0.15_angstrom": {"N10": [9.67, 0.51, 4.6], "N13": [10.07, 1.52, 0.53], "N16": [10.95, 9.05, 2.77], "N20": [6.61, 8.02, 8.3], "N25": [7.69, 9.99, 1.37], "N36": [0.57, 3.05, 1.89], "N37": [11.7, 1.6, 2.79], "N49": [9.67, 6.76, 4.09], "N50": [7.17, 9.17, 5.76], "N51": [7.62, 1.88, 10.77], "N57": [6.41, 8.03, 0.59], "N63": [1.72, 1.81, 4.76], "Si80": [1.15, 10.35, 2.01], "Si84": [5.55, 9.42, 8.49], "Si89": [2.7, 1.77, 3.26], "Si91": [7.59, 8.32, 1.86], "Si94": [11.02, 1.66, 4.45], "Si102": [7.53, 9.38, 10.51], "Si109": [2.1, 2.44, 6.33], "Ag112": [9.21, 9.08, 4.11]}}, {"charge": "−1", "unpaired_electrons": 0, "carriers": "some trapped elsewhere in the film", "lowest_of_the_charges_tried_at_fermi_levels": "above 0.90 eV and below 1.29 eV", "formation_energy_in_r2scan_ev": 7.67, "correction_included_in_hse06_ev": 0.55, "bonds_of_the_added_Ag": "N at 2.21, N at 2.25, N at 2.26, Si at 2.58 Å", "new_bonds_between_anions": ["N36–N54 at 1.56 Å"], "trapped_pairs": [{"what": "two holes, in a new bond", "mainly_on": [{"atom": "N36", "from_the_added_atom_angstrom": 5.0, "bonds": "N at 1.56, Si at 1.81, Si at 1.83 Å"}, {"atom": "N54", "from_the_added_atom_angstrom": 4.6, "bonds": "N at 1.56, Si at 1.70, Si at 1.79 Å"}]}], "other_minima": [{"uncorrected_energy_over_this_in_hse06_ev": 0.21, "unpaired_electrons": 0}, {"uncorrected_energy_over_this_in_hse06_ev": 0.61, "unpaired_electrons": 2}, {"uncorrected_energy_over_this_in_hse06_ev": 1.15, "unpaired_electrons": 0, "carriers": "on or beside the defect"}, {"uncorrected_energy_over_this_in_hse06_ev": 2.69, "unpaired_electrons": 2}], "unpaired_electrons_tried_in_either_method": [0, 2], "starts": {"HSE06": 5, "r²SCAN": 40}, "largest_force_ev_per_angstrom": 0.021, "relaxed_positions_of_atoms_that_moved_over_0.15_angstrom": {"N7": [1.55, 10.28, 0.32], "N10": [9.6, 0.35, 4.57], "N13": [10.2, 1.82, 0.6], "N16": [11.35, 8.55, 2.59], "N20": [6.61, 8.03, 8.28], "N24": [2.88, 0.08, 2.72], "N25": [7.68, 10.03, 1.41], "N36": [0.43, 4.2, 1.71], "N37": [11.66, 1.22, 2.81], "N38": [0.26, 0.43, 9.03], "N47": [2.21, 7.62, 10.18], "N50": [7.17, 9.19, 5.79], "N51": [7.65, 1.89, 10.77], "N54": [0.49, 5.76, 1.76], "N57": [6.42, 8.06, 0.65], "N58": [6.56, 10.36, 9.53], "N63": [1.69, 1.77, 4.75], "Si76": [9.84, 3.06, 1.78], "Si78": [1.1, 6.24, 0.24], "Si80": [1.26, 10.14, 2.04], "Si89": [2.6, 1.69, 3.23], "Si91": [7.62, 8.28, 1.91], "Si94": [11.0, 1.48, 4.38], "Si97": [10.46, 7.11, 2.63], "Si102": [7.53, 9.39, 10.54], "Si109": [2.07, 2.42, 6.31], "Ag112": [9.57, 9.91, 2.55]}}, {"charge": "−2", "unpaired_electrons": 1, "carriers": "some trapped elsewhere in the film", "lowest_of_the_charges_tried_at_fermi_levels": "above 1.29 eV and below 2.30 eV", "formation_energy_in_r2scan_ev": 8.08, "correction_included_in_hse06_ev": 0.54, "bonds_of_the_added_Ag": "N at 2.16, N at 2.17, N at 2.52, N at 2.58 Å", "atoms_with_most_spin": [{"atom": "N54", "spin": 0.54, "from_the_added_atom_angstrom": 4.3, "bonds": "Si at 1.65, Si at 1.68 Å"}, {"atom": "N36", "spin": 0.25, "from_the_added_atom_angstrom": 4.4, "bonds": "Si at 1.67, Si at 1.69 Å"}, {"atom": "N16", "spin": 0.12, "from_the_added_atom_angstrom": 2.2, "bonds": "Si at 1.66, Si at 1.67, Ag at 2.17 Å"}], "unpaired_electrons_tried_in_either_method": [1], "starts": {"HSE06": 3, "r²SCAN": 27}, "largest_force_ev_per_angstrom": 0.029, "relaxed_positions_of_atoms_that_moved_over_0.15_angstrom": {"N7": [1.57, 10.28, 0.32], "N10": [9.6, 0.33, 4.53], "N16": [11.21, 8.9, 2.8], "N20": [6.62, 8.02, 8.29], "N24": [2.94, 0.15, 2.69], "N25": [7.56, 10.03, 1.4], "N36": [0.43, 3.89, 1.68], "N37": [11.7, 1.27, 2.82], "N50": [7.17, 9.17, 5.79], "N51": [7.61, 1.87, 10.75], "N57": [6.42, 8.03, 0.63], "N63": [1.7, 1.77, 4.76], "Si80": [1.3, 10.27, 2.06], "Si89": [2.62, 1.75, 3.22], "Si94": [11.01, 1.45, 4.38], "Si102": [7.5, 9.38, 10.52], "Si104": [7.32, 1.25, 1.62], "Si109": [2.08, 2.42, 6.3], "Ag112": [9.61, 10.17, 2.08]}}, {"charge": "−3", "unpaired_electrons": 0, "carriers": "on or beside the defect", "lowest_of_the_charges_tried_at_fermi_levels": "above 2.30 eV", "formation_energy_in_r2scan_ev": 9.9, "correction_included_in_hse06_ev": 1.1, "bonds_of_the_added_Ag": "N at 2.13, N at 2.16, N at 2.43 Å", "unpaired_electrons_tried_in_either_method": [0, 2], "starts": {"HSE06": 1, "r²SCAN": 23}, "largest_force_ev_per_angstrom": 0.022, "relaxed_positions_of_atoms_that_moved_over_0.15_angstrom": {"N10": [9.58, 0.34, 4.55], "N16": [11.11, 9.0, 2.91], "N20": [6.62, 8.02, 8.29], "N24": [2.95, 0.15, 2.69], "N25": [7.53, 10.03, 1.4], "N36": [0.41, 3.82, 1.65], "N37": [11.72, 1.25, 2.86], "N50": [7.16, 9.16, 5.79], "N51": [7.6, 1.85, 10.75], "N57": [6.42, 8.02, 0.63], "N63": [1.7, 1.77, 4.78], "N64": [8.14, 1.15, 6.62], "Si80": [1.28, 10.26, 2.1], "Si89": [2.6, 1.74, 3.22], "Si94": [11.01, 1.43, 4.4], "Si97": [10.55, 7.44, 2.71], "Si102": [7.49, 9.37, 10.52], "Si104": [7.31, 1.24, 1.62], "Si109": [2.08, 2.42, 6.31], "Ag112": [9.6, 10.19, 2.0]}}]}